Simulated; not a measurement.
{"formula": "Tm5Bi3", "space_group": "Pnma", "property": "Bader charges", "method": {"name": "r²SCAN+rVV10, with Bader's analysis of the density", "program": "our DFT code", "known_error": "In our tests on ten compounds of lanthanides with 4f in the core, our DFT code's charge on the lanthanide was 0.03 to 0.08 e higher than VASP's, and no other element's differed by more."}, "notes": ["Sites are numbered by element in the order of the structure's list, and are given only where an element's atoms differ by 0.05 e or more.", "A Bader charge is not an oxidation state: in a salt it's usually smaller, and in an alloy it also counts how the atoms share the space.", "Our own script averages the atoms' charges, and gives any maximum of the density on a bond between two like atoms of a non-metal or metalloid to those atoms.", "Electrons between the atoms, as in an electride, count as an atom's unless the density has a maximum there.", "The values leave out spin–orbit coupling.", "The remaining notes are on the crystal's structure and ground state.", "Tm is calculated as trivalent, with its 4f electrons held in the core, so their moment and levels are left out. Its PAW file is pslibrary's, regenerated with an added f projector that was set by agreement with VASP.", "The ground state's values with spin–orbit coupling are our DFT code's without it, plus the changes that VASP finds in r²SCAN, since our DFT code can't add it with our PAW files that hold 4f electrons in the core."], "structure": {"cell": {"a": 11.749, "b": 9.266, "c": 8.107}, "sites": [["Tm", "4c", 0.0051, 0.25, 0.0195], ["Tm", "4c", 0.2271, 0.25, 0.3285], ["Tm", "4c", 0.2909, 0.25, 0.8384], ["Tm", "8d", 0.0645, 0.0639, 0.689], ["Bi", "4c", 0.4715, 0.25, 0.1023], ["Bi", "8d", 0.1753, 0.5074, 0.0623]], "relaxed_in": "r²SCAN+rVV10", "starting_structure": "a calculated one from the Materials Project"}, "values": {"mean_charges_e": {"Tm": 1.15, "Bi": -1.88}, "charges_of_unlike_sites_e": {"Tm1": 1.01, "Tm2": 1.41, "Tm3": 1.22, "Tm4": 1.06, "Bi1": -2.0, "Bi2": -1.82}, "mean_basin_volumes_Å3": {"Tm": 19.9, "Bi": 40.1}, "electrons_outside_the_atoms_per_formula_unit": null}, "ground_state": {"method": "r²SCAN+rVV10", "program": "our DFT code", "energy_above_hull_meV_per_atom": 0, "magnetic_order_without_4f_moments": "none"}, "notes_on_the_results": {"notes": ["The density has maxima away from the nuclei, whose electrons belong to no atom.", "Some maxima of the density away from the nuclei are so faint that a small change of the density could remove them, so we give no value for the electrons outside the atoms. Summed over a formula unit's atoms, the charges equal the number of those electrons, so the mean charges share that doubt.", "The remaining notes are on the crystal's structure and ground state.", "In r²SCAN+rVV10 the crystal came out without moments, but a metal with much Tm can have a lower state with weak 5d moments, as the element has. Its formation energy, and any height above the hull, would then be slightly too high."]}, "run_times": {"this_property": ["Our DFT code, r²SCAN+rVV10 single point with Bader charges (32 atoms, 120 k-points): 78 s on 16 vCPUs (AMD EPYC)."]}}